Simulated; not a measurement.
{"molecule": "WOS", "what": "How oxosulfidotungsten ionises, takes up an electron and breaks into ions, in the gas", "formula": "OSW", "about": "Each species is calculated as one molecule in vacuum, in its lowest form found. Molecules are chosen to fill series, and some have never been made.", "series": ["The ions of MOS, in the gas", "The ions of WOₙS, in the gas", "The ions of WO₂₋ₙSₙ, in the gas", "The ions of WOSₙ, in the gas", "Ions by the loss of O from MOS, in the gas", "Ions by the loss of O from WOSₙ, in the gas", "Ions by the loss of S from MOS, in the gas", "Ions by the loss of S from WOₙS, in the gas"], "method": {"program": "PySCF 2.15.1, with density fitting. Our own code converges most of its orbitals, by direct minimisation, moves the atoms, and does some of its sums in a faster order.", "structures": "Relaxed in ωB97X-D3(BJ) and def2-TZVP (def2-SVP on C and H past 12 atoms), with core potentials beyond Kr, and with diffuse s and p functions for an anion. Differences of its forces gave the harmonic vibrations. Hirshfeld's charges and spins rest on spherical, spin-restricted Hartree–Fock atoms in their ground configurations, with fractional fillings.", "search": "A neutral's shapes, conformers and spins were searched with the learned potential OrbMol-v2, and then with DFT. Each ion was relaxed in its likely spins, first in def2-SVP, from the neutral's structure, from forms that the potential proposed and, with up to 8 atoms, from stretched and bent ones. It's the lowest form that any start reached, even if its bonds changed. Other isomers weren't searched for, and may lie lower.", "energies": "Differences of single points on those structures, with all electrons and scalar relativity (X2C), in x2c-TZVPPall with diffuse s, p and d functions (on H, x2c-TZVPall with a diffuse s). Each electronic state is the lowest found in ωB97X-D3(BJ), and the other methods start from it. Open shells are unrestricted, and so is a singlet where that was found to lower it. The main method is ωB97M-V, whose VV10 term is added after convergence, and B2GP-PLYP is a double hybrid. Each species has the spin that is lowest in ωB97M-V, unless all three other functionals put another lower. PBE0, and r²SCAN more so, tend to spread a hole or an extra electron too widely, which makes such ions too stable. An anion counts only if it holds its electron, in ωB97M-V and at its own structure, since the energy of one that doesn't depends on the basis.", "CCSD(T)": "On BHandHLYP's determinant of the same state, in x2c-QZVPPall with diffuse s to f functions (on H, x2c-TZVPPall with diffuse s and p). The empty orbitals are cut to the natural ones with fillings over about 10⁻⁴, and MP2 adds the rest. The valence is correlated, with the outer core of groups 1 to 12 and the filled d shell of groups 13 and 14. It isn't extrapolated to a complete basis.", "shared_terms": "Every method's value includes the same spin–orbit shift, from two-component X2C with Boettger's screening, in a split-valence basis, with 30% exact and 70% non-collinear Slater exchange, whose spin part is scaled where a transition metal's spin would otherwise change. In tests that scaling itself lowered a state by up to 0.14 eV (2% of an ionisation energy), and which states had it isn't recorded. The shift can also miss much of a degenerate level's lowering, which matters most in small radicals of heavy metals. Adiabatic values and thresholds are for 0 K, with the same unscaled zero-point energies. Vertical ones have none. An affinity is positive where the anion lies below the neutral.", "neutrals_whose_search_was_refined_in_PBE0-D3(BJ)_in_dft": ["WO"]}, "checks_against_measurements": ["On 24 measured vertical ionisation energies of transition metals' compounds (d⁰ and d¹⁰ halides and oxides, metallocenes and two carbonyls), ωB97M-V is off by a mean of 0.22 eV (2.3%), which passes the limit of 5% that was set beforehand, as do its trends. It had no case like this one, so this counts as unchecked.", "On 23 measured adiabatic ionisation energies of transition metals' compounds (small oxides, carbonyls, Cp compounds and three monofluorides), ωB97M-V is off by a mean of 0.22 eV (2.9%), which passes the limit of 5% that was set beforehand, as do its trends. It had no case like this one, so this counts as unchecked.", "On 36 measured adiabatic electron affinities of transition metals' compounds (mostly oxides and carbonyls, with only two halides), ωB97M-V is off by a mean of 0.20 eV (9.8%), which passes the limit of 12% that was set beforehand, as do its trends. It had no case like this one, so this counts as unchecked.", "On 14 measured vertical detachment energies (two thirds of them of metal halides' closed-shell anions), ωB97M-V is off by a mean of 0.13 eV (2.7%), but that is too few to judge. It gave no value for 1 more. Its mean signed error is -2.0%, and its largest is 0.22 eV. Its differences between related molecules are 17% off, and 5 of the 5 that are clearly not zero have the right sign. The other methods' mean errors are PBE0-D3(BJ) 11.1% on 14, r²SCAN-D4 15.0% on 14, B2GP-PLYP-D3(BJ) 5.4% on 14, CCSD(T) 1.2% on 14.", "On 16 measured thresholds of dissociative ionisation (of halomethanes, three hydrides and three carbonyls), ωB97M-V is off by a mean of 0.25 eV (2.1%), which passes the limit of 3% that was set beforehand, as do its trends. It had no case like this one, so this counts as unchecked.", "Vertical affinities and the other thresholds have no check of their own."], "check_of_the_search": "120 of these molecules, of up to 25 atoms, were drawn at random and calculated again from other starts, with twice the search. Of 63 main-group ones, 59 kept their ionisation energies and adiabatic affinity within 0.05 eV (about 0.5% of an ionisation energy), and in 1 a value changed by over 0.2 eV or only one search found the ion. Of 57 with a transition metal, 54 kept their ionisation energies and adiabatic affinity within 0.05 eV (about 0.5% of an ionisation energy), and in none a value changed by over 0.2 eV or only one search found the ion.", "check_in_a_second_code": "Psi4 1.11 repeated ωB97M-V's single points for 56 small molecules drawn at random, from its own first guess and with no search for the electronic state. Of 99 adiabatic ionisation energies and affinities, 88 agree within 0.02 eV (about 0.2% of an ionisation energy, or 1% of an affinity), and 9 differ by over 0.1 eV. In 8 of those Psi4's total energies are the higher, as they would be if it stopped in a higher state. The median difference is 0.3 meV. ", "doubts": ["Some of these results are doubtful; see the notes after them."], "ionisation": {"vertical_ionisation_energy": {"eV": {"ωB97M-V": 8.46, "PBE0-D3(BJ)": 8.36, "r²SCAN-D4": 8.37, "B2GP-PLYP-D3(BJ)": 8.44, "CCSD(T)": 8.24}, "agreement": "They agree on its sign, and span 0.22 eV (3% of ωB97M-V's).", "of_which_eV": {"spin–orbit": 0.07}}, "adiabatic_ionisation_energy": {"eV": {"ωB97M-V": 8.39, "PBE0-D3(BJ)": 8.29, "r²SCAN-D4": 8.32, "B2GP-PLYP-D3(BJ)": 8.32, "CCSD(T)": 8.22}, "agreement": "They agree on its sign, and span 0.17 eV (2% of ωB97M-V's).", "of_which_eV": {"zero-point": 0.01, "spin–orbit": 0.06}}, "the_ion's_relaxation_from_the_neutral's_structure_in_ωB97M-V_eV": -0.08, "the_orbital_that_is_emptied_in_ωB97M-V": {"percent_on": {"W 5d": 53, "W 6s": 36, "beyond the free atoms' filled and partly filled shells": 5}, "rms_radius_Å": 1.5, "note": "One of the two states is a broken-symmetry singlet, which can make this orbital too local.", "without_that_electron_it_is_a": "doublet"}}, "attachment": {"vertical_electron_affinity": {"eV": {"ωB97M-V": 2.24, "PBE0-D3(BJ)": 2.17, "r²SCAN-D4": 2.15, "B2GP-PLYP-D3(BJ)": 2.0, "CCSD(T)": 2.12}, "agreement": "They agree on its sign, and span 0.24 eV (11% of ωB97M-V's).", "of_which_eV": {"spin–orbit": 0.18}}, "adiabatic_electron_affinity": {"eV": {"ωB97M-V": 2.36, "PBE0-D3(BJ)": 2.33, "r²SCAN-D4": 2.19, "B2GP-PLYP-D3(BJ)": 2.07, "CCSD(T)": 2.25}, "agreement": "They agree on its sign, and span 0.29 eV (12% of ωB97M-V's).", "of_which_eV": {"zero-point": 0.02, "spin–orbit": -0.06}}, "anion's_vertical_detachment_energy": {"eV": {"ωB97M-V": 2.78, "PBE0-D3(BJ)": 2.7, "r²SCAN-D4": 2.59, "B2GP-PLYP-D3(BJ)": 2.57, "CCSD(T)": 2.64}, "agreement": "They agree on its sign, and span 0.21 eV (8% of ωB97M-V's).", "of_which_eV": {"spin–orbit": -0.05}}, "the_ion's_relaxation_from_the_neutral's_structure_in_ωB97M-V_eV": -0.33, "the_extra_electron's_orbital_in_the_relaxed_anion_in_ωB97M-V": {"percent_on": {"W 5d": 52, "S 3p": 15, "W 6s": 14, "O 2p": 7, "beyond the free atoms' filled and partly filled shells": 12}, "rms_radius_Å": 1.7, "without_that_electron_it_is_a": "triplet"}}, "breaking": {"a_threshold_is": "The least energy that an electron has to bring, for two parts at rest in their lowest forms. An ion can appear later than that, since no barrier or rate of breaking is calculated, and attachment happens only at the molecule's resonances, which aren't calculated either. A negative threshold means that the step gives out energy. To break a bond into neutrals or an ion pair, an electron usually has to excite the molecule first, which can take several eV more than the energy given. Only the breaks that are listed were calculated, and another, such as one within a ligand or the loss of H2 or HX, may need less.", "breaks": [{"parts": [{"species": "WS", "name": "tungsten monosulfide", "spins": {"WS": "triplet", "WS⁺": "quartet", "WS⁻": "quartet"}, "in_ωB97M-V_eV": {"adiabatic ionisation energy": 7.64, "adiabatic electron affinity": 1.6}}, {"species": "O", "name": "oxygen atom", "spins": {"O": "triplet", "O⁺": "quartet", "O⁻": "doublet"}, "in_ωB97M-V_eV": {"adiabatic ionisation energy": 13.79, "adiabatic electron affinity": 1.47}}], "thresholds": [{"bond dissociation energy at 0 K": "WOS → WS + O", "eV": {"ωB97M-V": 6.84, "PBE0-D3(BJ)": 7.03, "r²SCAN-D4": 7.6, "B2GP-PLYP-D3(BJ)": 7.22, "CCSD(T)": 6.95}, "agreement": "They agree on its sign, and span 0.76 eV (11% of ωB97M-V's).", "of_which_eV": {"zero-point": -0.08, "spin–orbit": -0.15}}, {"dissociative ionisation": "e⁻ + WOS → WS⁺ + O + 2 e⁻", "eV": {"ωB97M-V": 14.48, "PBE0-D3(BJ)": 14.33, "r²SCAN-D4": 14.75, "B2GP-PLYP-D3(BJ)": 14.74, "CCSD(T)": 14.5}, "agreement": "They agree on its sign, and span 0.42 eV (3% of ωB97M-V's).", "of_which_eV": {"zero-point": -0.08, "spin–orbit": 0.11}, "dissociation_energy_of_WOS⁺_into_these_in_ωB97M-V_eV": 6.09}, {"dissociative ionisation": "e⁻ + WOS → WS + O⁺ + 2 e⁻", "eV": {"ωB97M-V": 20.63, "PBE0-D3(BJ)": 20.86, "r²SCAN-D4": 21.29, "B2GP-PLYP-D3(BJ)": 20.86, "CCSD(T)": 20.46}, "agreement": "They agree on its sign, and span 0.83 eV (4% of ωB97M-V's).", "of_which_eV": {"zero-point": -0.08, "spin–orbit": -0.15}, "dissociation_energy_of_WOS⁺_into_these_in_ωB97M-V_eV": 12.24}, {"dissociative attachment": "e⁻ + WOS → WS⁻ + O", "eV": {"ωB97M-V": 5.24, "PBE0-D3(BJ)": 5.4, "r²SCAN-D4": 5.88, "B2GP-PLYP-D3(BJ)": 5.82, "CCSD(T)": 5.43}, "agreement": "They agree on its sign, and span 0.64 eV (12% of ωB97M-V's).", "of_which_eV": {"zero-point": -0.09, "spin–orbit": -0.22}, "dissociation_energy_of_WOS⁻_into_these_in_ωB97M-V_eV": 7.6}, {"dissociative attachment": "e⁻ + WOS → WS + O⁻", "eV": {"ωB97M-V": 5.37, "PBE0-D3(BJ)": 5.66, "r²SCAN-D4": 6.11, "B2GP-PLYP-D3(BJ)": 5.84, "CCSD(T)": 5.56}, "agreement": "They agree on its sign, and span 0.74 eV (14% of ωB97M-V's).", "of_which_eV": {"zero-point": -0.08, "spin–orbit": -0.15}, "dissociation_energy_of_WOS⁻_into_these_in_ωB97M-V_eV": 7.73}, {"ion pair": "e⁻ + WOS → WS⁺ + O⁻ + e⁻", "eV": {"ωB97M-V": 13.01, "PBE0-D3(BJ)": 12.96, "r²SCAN-D4": 13.26, "B2GP-PLYP-D3(BJ)": 13.36, "CCSD(T)": 13.11}, "agreement": "They agree on its sign, and span 0.40 eV (3% of ωB97M-V's).", "of_which_eV": {"zero-point": -0.08, "spin–orbit": 0.11}}]}, {"parts": [{"species": "WO", "name": "tungsten monoxide", "spins": {"WO": "triplet", "WO⁺": "quartet", "WO⁻": "quartet"}, "in_ωB97M-V_eV": {"adiabatic ionisation energy": 8.07, "adiabatic electron affinity": 0.99}}, {"species": "S", "name": "sulfur atom", "spins": {"S": "triplet", "S⁺": "quartet", "S⁻": "doublet"}, "in_ωB97M-V_eV": {"adiabatic ionisation energy": 10.38, "adiabatic electron affinity": 2.13}}], "thresholds": [{"bond dissociation energy at 0 K": "WOS → WO + S", "eV": {"ωB97M-V": 4.62, "PBE0-D3(BJ)": 4.95, "r²SCAN-D4": 5.4, "B2GP-PLYP-D3(BJ)": 4.94, "CCSD(T)": 4.69}, "agreement": "They agree on its sign, and span 0.78 eV (17% of ωB97M-V's).", "of_which_eV": {"zero-point": -0.05, "spin–orbit": 0.04}}, {"dissociative ionisation": "e⁻ + WOS → WO⁺ + S + 2 e⁻", "eV": {"ωB97M-V": 12.7, "PBE0-D3(BJ)": 12.69, "r²SCAN-D4": 12.99, "B2GP-PLYP-D3(BJ)": 12.82, "CCSD(T)": 12.66}, "agreement": "They agree on its sign, and span 0.33 eV (3% of ωB97M-V's).", "of_which_eV": {"zero-point": -0.05, "spin–orbit": 0.07}, "dissociation_energy_of_WOS⁺_into_these_in_ωB97M-V_eV": 4.31}, {"dissociative ionisation": "e⁻ + WOS → WO + S⁺ + 2 e⁻", "eV": {"ωB97M-V": 15.01, "PBE0-D3(BJ)": 15.35, "r²SCAN-D4": 15.78, "B2GP-PLYP-D3(BJ)": 15.21, "CCSD(T)": 14.94}, "agreement": "They agree on its sign, and span 0.84 eV (6% of ωB97M-V's).", "of_which_eV": {"zero-point": -0.05, "spin–orbit": 0.04}, "dissociation_energy_of_WOS⁺_into_these_in_ωB97M-V_eV": 6.62}, {"dissociative attachment": "e⁻ + WOS → WO⁻ + S", "eV": {"ωB97M-V": 3.64, "PBE0-D3(BJ)": 3.89, "r²SCAN-D4": 4.24, "B2GP-PLYP-D3(BJ)": 4.1, "CCSD(T)": 3.76}, "agreement": "They agree on its sign, and span 0.60 eV (16% of ωB97M-V's).", "of_which_eV": {"zero-point": -0.06, "spin–orbit": -0.07}, "dissociation_energy_of_WOS⁻_into_these_in_ωB97M-V_eV": 5.99}, {"dissociative attachment": "e⁻ + WOS → WO + S⁻", "eV": {"ωB97M-V": 2.5, "PBE0-D3(BJ)": 2.88, "r²SCAN-D4": 3.27, "B2GP-PLYP-D3(BJ)": 2.94, "CCSD(T)": 2.67}, "agreement": "They agree on its sign, and span 0.77 eV (31% of ωB97M-V's).", "of_which_eV": {"zero-point": -0.05, "spin–orbit": 0.02}, "dissociation_energy_of_WOS⁻_into_these_in_ωB97M-V_eV": 4.85}, {"ion pair": "e⁻ + WOS → WO⁺ + S⁻ + e⁻", "eV": {"ωB97M-V": 10.57, "PBE0-D3(BJ)": 10.62, "r²SCAN-D4": 10.86, "B2GP-PLYP-D3(BJ)": 10.82, "CCSD(T)": 10.63}, "agreement": "They agree on its sign, and span 0.29 eV (3% of ωB97M-V's).", "of_which_eV": {"zero-point": -0.05, "spin–orbit": 0.06}}]}], "notes": ["In ωB97M-V the lowest dissociative ionisation here is e⁻ + WOS → WO⁺ + S + 2 e⁻, at 12.70 eV. It's the lowest in the other methods too.", "In ωB97M-V the lowest dissociative attachment here is e⁻ + WOS → WO + S⁻, at 2.50 eV. It's the lowest in the other methods too."]}, "structures": [{"species": "WOS", "spin": "singlet", "⟨S²⟩_in_ωB97M-V": 0.66, "spins_relaxed": ["singlet", "triplet"], "electronic_energies_of_other_low_spins_over_this_one_eV": {"triplet": {"ωB97M-V": 0.03, "PBE0-D3(BJ)": -0.05, "r²SCAN-D4": -0.01, "B2GP-PLYP-D3(BJ)": 0.04}}, "starts_relaxed": {"by the learned potential": 18, "by DFT": 10}, "in_ωB97X-D3(BJ)": {"parts": [{"part": "W", "count": 1, "Hirshfeld_charge_e": 0.5, "Hirshfeld_spin": 0.0}, {"part": "O", "count": 1, "distances_Å": {"W–O": 1.679}, "Hirshfeld_charge_e": -0.3, "Hirshfeld_spin": 0.0}, {"part": "S", "count": 1, "distances_Å": {"W–S": 2.096}, "Hirshfeld_charge_e": -0.2, "Hirshfeld_spin": 0.0}], "angles_degrees": {"O–W–S": [109]}, "zero_point_energy_eV": 0.118, "harmonic_wavenumbers_cm⁻¹": "256 584 1065", "atoms_Å": "W 0.000 0.000 0.000; O -0.594 -0.129 1.565; S 0.833 -1.834 -0.578"}}, {"species": "WOS⁺", "spin": "doublet", "⟨S²⟩_in_ωB97M-V": 0.78, "starts_relaxed": {"by the learned potential": 20, "by DFT": 8}, "in_ωB97X-D3(BJ)": {"parts": [{"part": "W", "count": 1, "Hirshfeld_charge_e": 1.06, "Hirshfeld_spin": 1.12}, {"part": "O", "count": 1, "distances_Å": {"W–O": 1.656}, "Hirshfeld_charge_e": -0.17, "Hirshfeld_spin": -0.02}, {"part": "S", "count": 1, "distances_Å": {"W–S": 2.066}, "Hirshfeld_charge_e": 0.11, "Hirshfeld_spin": -0.09}], "angles_degrees": {"O–W–S": [104]}, "zero_point_energy_eV": 0.126, "harmonic_wavenumbers_cm⁻¹": "314 607 1114", "atoms_Å": "W 0.000 0.000 0.000; O 1.545 -0.588 -0.104; S -1.147 -1.656 0.462"}}, {"species": "WOS⁻", "spin": "quartet", "⟨S²⟩_in_ωB97M-V": 3.77, "spins_relaxed": ["doublet", "quartet"], "electronic_energies_of_other_low_spins_over_this_one_eV": {"doublet": {"ωB97M-V": 0.15, "PBE0-D3(BJ)": 0.23, "r²SCAN-D4": 0.07, "B2GP-PLYP-D3(BJ)": 0.12, "note": "This is a mixture of spins (⟨S²⟩ is 1.21 in ωB97M-V), so the pure doublet's gap may differ much."}}, "starts_relaxed": {"by the learned potential": 40, "by DFT": 16}, "in_ωB97X-D3(BJ)": {"parts": [{"part": "W", "count": 1, "Hirshfeld_charge_e": 0.06, "Hirshfeld_spin": 2.94}, {"part": "O", "count": 1, "distances_Å": {"W–O": 1.732}, "Hirshfeld_charge_e": -0.47, "Hirshfeld_spin": 0.01}, {"part": "S", "count": 1, "distances_Å": {"W–S": 2.212}, "Hirshfeld_charge_e": -0.59, "Hirshfeld_spin": 0.05}], "angles_degrees": {"O–W–S": [133]}, "zero_point_energy_eV": 0.099, "harmonic_wavenumbers_cm⁻¹": "158 485 949", "atoms_Å": "W 0.000 0.000 0.000; O -0.672 0.215 1.581; S 0.963 -1.722 -1.000"}}], "notes_on_the_results": {"doubts": ["CCSD(T) is unsure, since its triples move it by 0.69 eV for e⁻ + WOS → WS⁺ + O + 2 e⁻ (and over 0.6 eV for 1 more threshold).", "The methods disagree on the spin of WOS: the triplet is lower in PBE0-D3(BJ), by up to 0.05 eV. The relaxed WOS is taken as the singlet in every method.", "In ωB97M-V, WOS is a mixture of spins (⟨S²⟩ is 0.66, against 0.00 for a pure singlet), and no energy is corrected for that.", "In the reference determinant of B2GP-PLYP-D3(BJ), WOS⁺ is a mixture of spins (⟨S²⟩ is 1.03, against 0.75 for a pure doublet), which makes B2GP-PLYP-D3(BJ) less sure.", "The methods disagree on the spin of WS: the quintet is lower in PBE0-D3(BJ) and r²SCAN-D4, by up to 0.31 eV. The relaxed WS is taken as the triplet in every method.", "The methods disagree on the spin of WS: the singlet is lower in r²SCAN-D4, by up to 0.03 eV. The relaxed WS is taken as the triplet in every method.", "In the reference determinant of B2GP-PLYP-D3(BJ), WS is a mixture of spins (⟨S²⟩ is 2.35, against 2.00 for a pure triplet), which makes B2GP-PLYP-D3(BJ) less sure.", "In the reference determinant of B2GP-PLYP-D3(BJ), WS⁺ is a mixture of spins (⟨S²⟩ is 4.07, against 3.75 for a pure quartet), which makes B2GP-PLYP-D3(BJ) less sure.", "The methods disagree on the spin of WS⁻: the sextet is lower in PBE0-D3(BJ) and r²SCAN-D4, by up to 0.14 eV. The relaxed WS⁻ is taken as the quartet in every method.", "In the reference determinant of B2GP-PLYP-D3(BJ), WS⁻ is a mixture of spins (⟨S²⟩ is 4.16, against 3.75 for a pure quartet), which makes B2GP-PLYP-D3(BJ) less sure.", "The methods disagree on the spin of WO: the singlet is lower in r²SCAN-D4, by up to 0.03 eV. The relaxed WO is taken as the triplet in every method.", "In the reference determinant of B2GP-PLYP-D3(BJ), WOS⁺ at the neutral's structure is a mixture of spins (⟨S²⟩ is 1.15, against 0.75 for a pure doublet), which makes B2GP-PLYP-D3(BJ) less sure.", "In ωB97M-V, WOS⁻ at the neutral's structure is a mixture of spins (⟨S²⟩ is 0.95, against 0.75 for a pure doublet), and no energy is corrected for that.", "In the reference determinant of B2GP-PLYP-D3(BJ), WOS at the anion's structure is a mixture of spins (⟨S²⟩ is 2.18, against 2.00 for a pure triplet), which makes B2GP-PLYP-D3(BJ) less sure."]}, "run_times": ["search over shapes, conformers and spins, with the learned potential OrbMol-v2, 2 runs (2 to 3 atoms): 10 to 15 s each on 4 vCPUs (AMD EPYC).", "ωB97X-D3(BJ) relaxations of a neutral species, with its vibrations, and its single points in four functionals and with spin–orbit coupling, and its ions at that structure, its Hartree–Fock orbitals and its dipole in small fields, in PySCF, 5 runs (1 to 3 atoms): 23 to 795 s each on 4 vCPUs (AMD EPYC).", "CCSD(T) in a quadruple-zeta basis, in PySCF, 3 runs (3 atoms): 211 to 464 s each on 8 vCPUs (AMD EPYC, Intel Xeon).", "search over the ions' shapes, conformers and spins, with the learned potential OrbMol-v2 (3 atoms): 23 s on 4 vCPUs (AMD EPYC).", "ωB97X-D3(BJ) relaxations of a cation, with its vibrations, and its single points in four functionals and with spin–orbit coupling, in PySCF, 5 runs (1 to 3 atoms): 7 to 347 s each on 4 vCPUs (AMD EPYC).", "ωB97X-D3(BJ) relaxations of an anion, with its vibrations, and its single points in four functionals and with spin–orbit coupling, in PySCF, 5 runs (1 to 3 atoms): 10 to 853 s each on 4 vCPUs (AMD EPYC, Intel Xeon).", "CCSD(T) in a quadruple-zeta basis, in PySCF, 12 runs (1 to 2 atoms): 5 to 330 s each on 4 vCPUs (AMD EPYC).", "a repeat of two charges' ωB97M-V single points, for the orbital between them, in PySCF, 2 runs (3 atoms): 53 to 57 s each on 4 vCPUs (AMD EPYC, Intel Xeon)."]}